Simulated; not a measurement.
{"material": "amorphous SiO₂/largely crystalline HfO₂ with an oxide layer of 75% Th and 25% Mg", "family": "dipole layers between amorphous silica and largely crystalline hafnia", "design": {"dopant": "Th", "codopant": "Mg", "share": 25}, "added_cations_1e14_per_cm2": {"Mg": 1.81, "Th": 5.44}, "method": "Learned potentials made this structure. NEP89 quenched the two films, and PET-MAD relaxed them, and then, with every mass set to 25 u, melted the middle of the stack at 5000 K, held it at 3200 K for 4.5 ps, cooled it to 1400 K in 9 ps and then to 100 K, and relaxed it. r²SCAN at 500 eV (PAW, Γ point, dipole correction) then relaxed it for up to 12 steps, towards 0.12 eV/Å. Atoms tagged 0 stayed where the potentials put them, and those tagged 2 moved as one body. The undoped stacks' and crystalline oxides' values were calculated beforehand in the DFT code, with the same PAW files. A threshold shift is the vacuum step of a blank, which is the same stack with a layer of HfO₂, less this stack's.", "check_against_measurements": "This method missed its check: for six elements, differences between mean shifts were 0.32 V off, where 0.25 was allowed and predicting no change gives 0.44. That supports a large change's direction, and not its size. The other quantities are unchecked. No measured shift was compared for Th.", "limits": "There is no silicon channel, gate metal or fixed charge, and the layer was put at the interface by hand. The potentials have no explicit long-range electrostatics. PET-MAD's energies favour large dipoles more than r²SCAN's do, so it probably exaggerates differences between layers. The slab's free faces can set its gap. The melt's height is fixed by an assumed volume for each oxide, which the added thickness mostly repeats.", "note": "This is one small glass. Its step scatters from glass to glass by 0.6 to 1.2 V, depending on the layer, so only the mean of many is a prediction. A state's shares are as the DFT code divides it among the atoms, and another division would give other shares.", "zero_of_the_shifts": "The blank only adds HfO₂ to HfO₂, which should shift nothing, yet its vacuum step lies 0.26 ± 0.05 V from that of the stack with no layer, for an unknown cause. So the zero of these shifts is unsure by about that much, and those from the blank were mostly more negative than the measured ones.", "threshold_shift_of_all_cells_V": {"mean": -0.426, "standard_error": 0.066, "cells": 126, "mean_from_the_stack_with_no_layer": -0.151}, "r2SCAN": {"vacuum_step_hafnia_less_silica_eV": -0.536, "slab_gap_eV": 4.305, "highest_filled_state_shares": {"O": 0.94, "Si": 0.0, "Hf": 0.05, "Th": 0.0, "Mg": 0.0}, "lowest_empty_state_shares": {"O": 0.44, "Si": 0.01, "Hf": 0.43, "Th": 0.13, "Mg": 0.0}, "threshold_shift_V": -0.859, "largest_force_left_eV_per_angstrom": 0.08, "dopants": {"Mg": {"effective_coordination_number": 5.05, "oxygen_bond_angstrom": 2.042, "share_of_its_oxygens_on_Si": 0.67, "share_of_its_oxygens_on_Hf": 0.33}, "Th": {"effective_coordination_number": 5.33, "oxygen_bond_angstrom": 2.32, "share_of_its_oxygens_on_Si": 0.55, "share_of_its_oxygens_on_Hf": 0.41}}, "Si_O_Si_bridges": 39, "oxygens_on_one_Si": 18, "O_O_bonds": 0}, "structure_from_the_learned_potentials": {"cell_angstrom": [10.5, 10.5, 29.0], "elements": "O O Si O Si O O O O O Si Si O O O O O O O Si O O Si O O O O O Si O O O O Si O Si O Si O O Si O O O Si O O O Si O Si Si Si Si Si O O O O O O O O O Si Si Si Si O Si O Si O O O Hf O O O O O O O Hf Hf O O O O O Hf Hf O O O O O O Hf Hf O O Hf O Hf O O Hf Hf O Hf Hf O O Hf O Hf O O Hf O O O O O O Hf O Hf O O Hf O O O Hf O Hf Hf O O Hf Hf O O O O O Th O O Mg Th O Th O O O Th O Mg O O Th O Th", "tags": "1110110010000111110001001100101010111010100110110100000000110000011111112122121211122221112122111121111112211221122212222121222211221112112221121111111111111111111111", "positions_angstrom": [[7.303, 8.564, 16.286], [10.302, 4.597, 9.44], [1.223, 0.748, 9.149], [2.556, 7.418, 8.507], [1.222, 1.433, 12.219], [5.998, 2.682, 14.87], [2.048, 0.667, 7.68], [3.734, 3.728, 5.746], [1.183, 9.656, 9.604], [0.396, 8.59, 7.462], [4.088, 7.032, 8.156], [5.14, 9.681, 6.627], [4.251, 5.845, 7.069], [7.509, 0.742, 15.876], [8.216, 9.88, 11.824], [7.663, 3.925, 12.323], [0.35, 7.187, 9.79], [2.235, 0.358, 12.828], [7.866, 5.01, 7.357], [4.957, 4.532, 6.431], [5.914, 10.472, 7.829], [8.31, 10.386, 9.005], [1.022, 4.642, 8.32], [4.654, 8.32, 7.366], [3.89, 8.988, 10.803], [6.508, 8.813, 10.006], [7.579, 8.41, 7.658], [7.849, 2.363, 8.097], [8.587, 0.93, 12.052], [9.134, 9.117, 5.585], [10.167, 1.028, 12.306], [1.551, 3.405, 7.408], [7.033, 4.182, 9.712], [1.189, 8.236, 8.81], [8.56, 3.097, 15.037], [0.754, 5.613, 10.382], [1.266, 2.712, 13.268], [7.139, 3.821, 8.177], [0.382, 8.694, 12.266], [9.204, 5.132, 5.214], [10.445, 8.238, 13.785], [6.347, 9.361, 5.552], [3.873, 10.435, 5.954], [2.076, 5.15, 9.478], [5.164, 8.056, 10.616], [7.524, 7.031, 5.471], [5.376, 5.007, 11.617], [10.286, 1.414, 8.765], [2.306, 0.413, 6.096], [1.613, 1.543, 10.559], [7.704, 5.474, 5.809], [7.001, 9.549, 8.652], [0.225, 5.644, 5.602], [2.143, 3.384, 5.866], [7.676, 8.526, 6.032], [5.615, 3.677, 7.647], [6.231, 4.824, 5.402], [2.024, 1.841, 5.363], [4.901, 6.849, 9.533], [8.348, 1.796, 10.679], [0.423, 7.21, 5.146], [0.58, 5.734, 7.196], [1.295, 9.807, 5.43], [1.266, 4.502, 5.037], [0.193, 8.676, 5.87], [5.004, 6.084, 12.793], [6.93, 4.772, 11.178], [8.713, 1.458, 9.146], [7.749, 6.202, 11.218], [7.463, 1.974, 14.756], [3.426, 6.378, 12.971], [1.122, 3.474, 14.724], [9.159, 6.928, 22.128], [3.952, 0.281, 20.31], [7.409, 9.68, 23.902], [5.662, 8.392, 23.522], [0.63, 2.832, 16.138], [2.163, 4.408, 21.938], [9.08, 2.72, 18.117], [3.913, 1.998, 23.961], [2.145, 8.123, 18.28], [7.356, 0.333, 20.373], [8.554, 0.032, 18.292], [9.165, 3.149, 23.526], [0.41, 0.564, 22.428], [5.667, 4.4, 21.942], [0.415, 1.998, 23.955], [2.296, 0.489, 18.423], [0.334, 0.246, 20.209], [7.404, 5.53, 20.028], [9.16, 8.392, 23.52], [9.165, 9.427, 19.844], [3.906, 9.682, 23.896], [7.41, 7.24, 23.949], [2.63, 3.014, 17.996], [4.283, 9.219, 14.538], [3.966, 5.586, 20.28], [3.91, 8.282, 20.164], [7.411, 5.809, 22.422], [7.402, 1.619, 18.725], [5.762, 2.88, 18.171], [4.22, 1.454, 16.537], [5.657, 9.367, 19.869], [9.562, 5.389, 18.171], [2.075, 9.536, 19.827], [3.908, 7.242, 23.948], [3.911, 4.437, 23.894], [2.256, 4.175, 19.776], [9.251, 4.141, 19.78], [0.406, 9.683, 23.893], [3.909, 5.811, 22.422], [9.071, 9.746, 16.448], [7.391, 8.298, 19.724], [7.415, 1.996, 23.963], [3.911, 0.564, 22.434], [0.412, 4.439, 23.89], [3.792, 6.915, 18.704], [5.665, 9.65, 21.944], [2.162, 6.93, 22.124], [5.665, 3.146, 23.529], [2.164, 1.678, 22.14], [0.16, 0.286, 16.917], [5.66, 6.924, 22.132], [9.511, 8.132, 17.858], [2.158, 9.654, 21.938], [9.163, 4.403, 21.939], [2.164, 3.15, 23.524], [5.664, 1.675, 22.147], [3.996, 1.577, 18.683], [0.354, 8.228, 20.112], [9.162, 1.679, 22.142], [7.412, 0.561, 22.435], [0.556, 3.056, 19.665], [0.435, 5.544, 20.302], [5.706, 0.287, 18.379], [2.16, 8.394, 23.518], [2.172, 5.621, 18.323], [5.712, 4.272, 19.781], [0.41, 5.813, 22.416], [7.415, 4.436, 23.897], [9.155, 9.654, 21.942], [0.503, 6.855, 18.667], [0.771, 1.816, 17.909], [0.411, 7.243, 23.944], [0.116, 4.762, 14.574], [3.998, 3.052, 20.112], [7.914, 5.422, 16.18], [5.244, 5.454, 18.024], [2.916, 8.806, 12.867], [9.15, 7.27, 13.422], [7.459, 3.045, 20.122], [1.679, 5.76, 13.626], [8.948, 8.009, 11.203], [2.63, 4.134, 14.906], [4.494, 3.618, 16.095], [5.823, 5.691, 14.131], [0.648, 5.661, 11.926], [1.302, 7.564, 14.334], [5.437, 9.896, 16.157], [9.87, 9.399, 14.697], [9.4, 4.013, 16.574], [5.534, 7.542, 12.125], [7.652, 1.334, 13.29], [7.378, 6.829, 17.815], [5.225, 8.206, 17.944], [8.192, 5.221, 13.988]]}, "structure_after_r2SCAN": {"cell_angstrom": [10.5, 10.5, 29.0], "elements": "O O Si O Si O O O O O Si Si O O O O O O O Si O O Si O O O O O Si O O O O Si O Si O Si O O Si O O O Si O O O Si O Si Si Si Si Si O O O O O O O O O Si Si Si Si O Si O Si O O O Hf O O O O O O O Hf Hf O O O O O Hf Hf O O O O O O Hf Hf O O Hf O Hf O O Hf Hf O Hf Hf O O Hf O Hf O O Hf O O O O O O Hf O Hf O O Hf O O O Hf O Hf Hf O O Hf Hf O O O O O Th O O Mg Th O Th O O O Th O Mg O O Th O Th", "tags": "1110110010000111110001001100101010111010100110110100000000110000011111112122121211122221112122111121111112211221122212222121222211221112112221121111111111111111111111", "positions_angstrom": [[7.828, 8.789, 16.174], [10.309, 4.591, 9.445], [1.247, 0.754, 9.136], [2.556, 7.418, 8.507], [1.399, 1.531, 12.134], [6.643, 3.072, 14.855], [2.048, 0.667, 7.68], [3.734, 3.728, 5.746], [1.181, 9.663, 9.586], [0.396, 8.59, 7.462], [4.088, 7.032, 8.156], [5.14, 9.681, 6.627], [4.251, 5.845, 7.069], [8.003, 1.037, 15.979], [8.349, 9.946, 11.787], [7.777, 3.856, 12.313], [0.344, 7.174, 9.755], [2.418, 0.473, 12.753], [7.866, 5.01, 7.357], [4.957, 4.532, 6.431], [5.914, 10.472, 7.829], [8.306, 10.402, 8.985], [1.022, 4.642, 8.32], [4.654, 8.32, 7.366], [3.957, 8.962, 10.831], [6.545, 8.815, 10.006], [7.579, 8.41, 7.658], [7.849, 2.363, 8.097], [8.758, 0.978, 12.041], [9.134, 9.117, 5.585], [10.342, 1.133, 12.223], [1.551, 3.405, 7.408], [7.066, 4.222, 9.707], [1.189, 8.236, 8.81], [9.188, 3.169, 14.844], [0.765, 5.617, 10.373], [1.498, 2.85, 13.122], [7.139, 3.821, 8.177], [0.522, 8.72, 12.143], [9.204, 5.132, 5.214], [10.619, 8.369, 13.684], [6.347, 9.361, 5.552], [3.873, 10.435, 5.954], [2.084, 5.156, 9.469], [5.224, 8.036, 10.612], [7.524, 7.031, 5.471], [5.499, 5.012, 11.663], [10.302, 1.413, 8.764], [2.306, 0.413, 6.096], [1.739, 1.59, 10.467], [7.704, 5.474, 5.809], [7.001, 9.549, 8.652], [0.225, 5.644, 5.602], [2.143, 3.384, 5.866], [7.676, 8.526, 6.032], [5.615, 3.677, 7.647], [6.231, 4.824, 5.402], [2.024, 1.841, 5.363], [4.93, 6.844, 9.52], [8.408, 1.821, 10.676], [0.423, 7.21, 5.146], [0.58, 5.734, 7.196], [1.295, 9.807, 5.43], [1.266, 4.502, 5.037], [0.193, 8.676, 5.87], [5.163, 6.133, 12.806], [7.046, 4.744, 11.204], [8.729, 1.464, 9.141], [7.916, 6.143, 11.307], [7.97, 2.148, 14.758], [3.6, 6.504, 12.944], [1.542, 3.572, 14.609], [9.714, 7.156, 21.946], [4.524, 0.51, 20.134], [7.964, 9.908, 23.72], [6.217, 8.619, 23.34], [1.142, 2.921, 16.032], [2.718, 4.636, 21.757], [9.627, 2.946, 17.948], [4.468, 2.226, 23.779], [2.687, 8.33, 18.116], [7.888, 0.559, 20.188], [9.216, 0.313, 18.184], [9.72, 3.377, 23.344], [0.966, 0.792, 22.246], [6.222, 4.627, 21.76], [0.97, 2.226, 23.773], [2.875, 0.67, 18.259], [0.899, 0.478, 20.005], [7.95, 5.757, 19.837], [9.715, 8.62, 23.339], [9.715, 9.633, 19.696], [4.461, 9.91, 23.714], [7.965, 7.468, 23.767], [3.142, 3.201, 17.843], [4.638, 9.319, 14.502], [4.503, 5.809, 20.109], [4.449, 8.498, 20.007], [7.966, 6.036, 22.24], [7.946, 1.839, 18.512], [6.289, 3.101, 18.012], [4.792, 1.671, 16.342], [6.202, 9.595, 19.699], [10.096, 5.617, 17.985], [2.634, 9.732, 19.656], [4.463, 7.47, 23.766], [4.466, 4.665, 23.712], [2.792, 4.376, 19.593], [9.799, 4.345, 19.59], [0.962, 9.911, 23.711], [4.464, 6.039, 22.24], [9.604, 9.949, 16.364], [7.941, 8.531, 19.531], [7.97, 2.224, 23.781], [4.467, 0.792, 22.252], [0.968, 4.666, 23.708], [4.335, 7.133, 18.544], [6.22, 9.878, 21.762], [2.717, 7.158, 21.942], [6.22, 3.374, 23.347], [2.719, 1.906, 21.958], [0.783, 0.382, 16.728], [6.216, 7.152, 21.95], [10.042, 8.34, 17.699], [2.714, 9.882, 21.756], [9.718, 4.631, 21.757], [2.719, 3.378, 23.342], [6.219, 1.903, 21.965], [4.551, 1.801, 18.498], [0.903, 8.441, 19.944], [9.717, 1.906, 21.96], [7.968, 0.789, 22.253], [1.092, 3.266, 19.523], [0.985, 5.764, 20.118], [6.256, 0.491, 18.202], [2.715, 8.622, 23.336], [2.722, 5.826, 18.136], [6.256, 4.479, 19.607], [0.965, 6.041, 22.235], [7.971, 4.664, 23.715], [9.71, 9.881, 21.76], [1.048, 7.061, 18.498], [1.286, 1.919, 17.794], [0.966, 7.47, 23.762], [0.54, 4.89, 14.592], [4.544, 3.273, 19.938], [8.33, 5.51, 16.054], [5.79, 5.688, 17.868], [3.133, 8.943, 12.961], [9.314, 7.383, 13.439], [8.003, 3.26, 19.928], [1.86, 5.902, 13.538], [9.028, 8.044, 11.2], [3.058, 4.2, 14.709], [4.968, 3.894, 15.944], [5.959, 5.747, 14.161], [0.692, 5.698, 11.918], [1.474, 7.706, 14.273], [5.929, 10.081, 16.016], [10.152, 9.641, 14.502], [9.975, 4.218, 16.397], [5.73, 7.544, 12.086], [7.92, 1.324, 13.37], [7.919, 7.024, 17.664], [5.764, 8.426, 17.794], [8.469, 5.216, 13.899]]}, "run_times": ["melt and quench of 2 cells with the learned potential PET-MAD, 64 runs (166 atoms): 3,061 to 6,061 s each on 4 vCPUs (AMD EPYC, Intel Xeon).", "r²SCAN relaxation, 127 runs (166 atoms): 162 to 914 s each on 16 vCPUs (AMD EPYC, Intel Xeon).", "HSE06 single point, 4 runs (166 atoms): 492 to 948 s each on 16 vCPUs (AMD EPYC, Intel Xeon)."]}